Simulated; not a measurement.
{"formula": "Pd5Cu2Au", "space_group": "I4/mmm", "property": "relaxed structure and formation energy", "method": {"name": "r²SCAN", "program": "dft", "known_error": "On alloys and other crystals with few anions or none in our tests, it missed measured formation enthalpies by 0.05 eV per atom and volumes by 1.5% on average. Its competing phases and elements may have used any of our builds. Put on one zero, their energies agreed within 0.13 meV per atom in nine of ten, but about one magnetic run in fifty ended in another state."}, "notes": ["A learned potential took the relaxation's first steps, and DFT finished it. No distortion of lower symmetry was looked for, except any that an order of spins or orbitals brings, so the crystal may be unstable against one.", "The values with spin–orbit coupling rest on a further run, with no atom moved. All the others leave it out.", "The hull is built from a list of measured and predicted phases of these elements, in the same method. Most of those were relaxed by a learned potential and then loosely by DFT, which in a few left the potential's cell as it was.", "In our tests the cohesive energies of 22 transition metals missed by 0.4 eV per atom on average, and a compound carries its elements' errors in proportion.", "The states at the Fermi level are averaged over about 0.1 eV.", "A label such as Pd1 counts that element's sites, in the structure's order.", "The formation energy is relative to fcc Pd (ferromagnetic in r²SCAN, unlike the real metal; the moments lower that metal by about 10 meV per Pd atom), fcc Cu and fcc Au.", "Our list of phases has no other structure of this formula, so none was compared."], "structure": {"cell": {"a": 5.441, "c": 7.813}, "sites": [["Pd", "2a", 0, 0, 0], ["Pd", "8f", 0.25, 0.25, 0.25], ["Cu", "4c", 0, 0.5, 0], ["Au", "2b", 0, 0, 0.5]], "relaxed_in": "r²SCAN", "before_relaxation": {"source": "a calculated one from the Alexandria database", "space_group": "I4/mmm", "cell": {"a": 5.525, "c": 7.864}, "sites": [["Pd", "2a", 0, 0, 0], ["Pd", "8f", 0.25, 0.25, 0.25], ["Cu", "4c", 0, 0.5, 0], ["Au", "2b", 0, 0, 0.5]]}}, "values": {"formation_energy_eV_per_atom": -0.071, "energy_above_hull_meV_per_atom": 19, "cohesive_energy_eV_per_atom": 4.03, "band_gap_eV": 0.0, "states_at_fermi_level_per_eV_per_atom": 0.78, "unenhanced_sommerfeld_coefficient_mJ_per_K2_per_mol_of_atoms": 1.84, "density_g_per_cm3": 12.29, "volume_Å3_per_atom": 14.45, "magnetic_order": "none", "formation_energy_with_spin_orbit_eV_per_atom": -0.075, "band_gap_with_spin_orbit_eV": 0.0, "states_at_fermi_level_with_spin_orbit_per_eV_per_atom": 0.79, "dimensions_of_bonding": 3, "is_polar": false, "nearest_neighbours_Å": {"Cu–Au": 2.72, "Pd–Cu": 2.72, "Pd–Pd": 2.72}, "neighbours": {"Pd1": "4 Cu at 2.72 Å and 8 Pd at 2.74 Å [cuboctahedron]", "Pd2": "6 Pd (4 at 2.72 and 2 at 2.74 Å), 2 Au at 2.74 Å and 4 Cu at 2.74 Å [cuboctahedron]", "Cu": "10 Pd (2 at 2.72 and 8 at 2.74 Å) and 2 Au at 2.72 Å [cuboctahedron]", "Au": "4 Cu at 2.72 Å and 8 Pd at 2.74 Å [cuboctahedron]"}, "shortest_distances_of_other_pairs_Å": {"Cu–Cu": 3.85}, "lowest_mixture_of_other_formulas": [{"formula": "Pd3Au", "space_group": "Pm-3m", "share_of_atoms": 0.5, "formation_energy_eV_per_atom": -0.055, "structure_is_from": "the Materials Project"}, {"formula": "PdCu", "space_group": "Pm-3m", "share_of_atoms": 0.5, "formation_energy_eV_per_atom": -0.124, "structure_is_from": "the Materials Project"}], "energy_above_that_mixture_meV_per_atom": 19}, "notes_on_the_results": {"notes": ["No lower state came from starting with parallel or opposed spins."]}, "run_times": {"relaxation_and_ground_state": ["The learned potential PET-MAD, first guess at the structure, which DFT may not use (8 atoms): 13 s on 4 vCPUs (AMD EPYC).", "r²SCAN single point, 11 runs: from 8 s (8 atoms, 7×7×7 k-mesh, light settings) to 39 s (16 atoms, 150 k-points, spin-polarised, light settings) on 4 vCPUs, summing to 3.2 min.", "r²SCAN single point (8 atoms, 7×7×7 k-mesh, spin-polarised, light settings): 9 s on 16 vCPUs (AMD EPYC).", "r²SCAN relaxation (8 atoms, 7×7×7 k-mesh, 7 steps): 16 s on 4 vCPUs (AMD EPYC).", "r²SCAN single point with band energies (8 atoms, 7×7×7 k-mesh, bands at 163 k-points): 21 s on 4 vCPUs (AMD EPYC).", "r²SCAN single point with density of states (8 atoms, 6×6×6 k-mesh, 12×12×12 k-mesh for the density of states): 22 s on 4 vCPUs (Intel Xeon).", "r²SCAN+SOC single point with density of states (8 atoms, 6×6×6 k-mesh, 12×12×12 k-mesh for the density of states): 22 s on 16 vCPUs (AMD EPYC).", "Together these used 26 vCPU-minutes."]}}